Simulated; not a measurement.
{"formula": "Na2TlInI6", "space_group": "R3", "property": "Bader charges", "method": {"name": "r²SCAN+rVV10, with Bader's analysis of the density", "program": "our DFT code", "known_error": "In our tests on over 100 crystals, our DFT code's and VASP's mean charges of an element differed by 0.01 e in the median, and by about 0.3 e at most, in perchlorates, where our DFT code's match a calculation with all the electrons."}, "notes": ["A Bader charge is not an oxidation state: in a salt it's usually smaller, and in an alloy it also counts how the atoms share the space.", "Our own script averages the atoms' charges, and gives any maximum of the density on a bond between two like atoms of a non-metal or metalloid to those atoms.", "The values leave out spin–orbit coupling.", "The remaining notes are on the crystal's structure and ground state.", "Without spin–orbit coupling, the gap in r²SCAN+rVV10 of a halide of Tl or Pb is typically about 10% too narrow.", "With spin–orbit coupling a gap in r²SCAN+rVV10 is usually too narrow, so it needn't be nearer the real one than the gap without."], "values": {"mean_charges_e": {"Na": 0.87, "Tl": 0.59, "In": 1.25, "I": -0.59}, "mean_basin_volumes_Å3": {"Na": 10.2, "Tl": 33.0, "In": 17.9, "I": 52.2}}, "structure": {"cell": {"a": 7.869, "c": 21.815}, "sites": [["Na", "3a", 0, 0, 0], ["Na", "3a", 0, 0, 0.4849], ["Tl", "3a", 0, 0, 0.1817], ["In", "3a", 0, 0, 0.6702], ["I", "9b", 0.0028, 0.3106, 0.7451], ["I", "9b", 0.0282, 0.7173, 0.5882]], "relaxed_in": "r²SCAN+rVV10", "starting_structure": "a calculated one from the Alexandria database"}, "ground_state": {"method": "r²SCAN+rVV10", "program": "our DFT code", "energy_above_hull_meV_per_atom": 53, "magnetic_order": "none"}, "run_times": {"this_property": ["Our DFT code, r²SCAN+rVV10 single point with Bader charges (10 atoms, 100 k-points): 70 s on 4 vCPUs (Intel Xeon)."]}}